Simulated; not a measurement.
{"formula": "BaCa2ZnS4", "space_group": "Cmcm", "property": "large polarons", "method": {"name": "r²SCAN, by Fröhlich's model and Feynman's solution of it, from the band masses, the Born charges and the vibrations at Γ", "program": "dft", "known_error": "In our tests on six simple semiconductors and halides, the electrons' coupling lay within 20% of the value that follows from measurements in five (listed by Devreese, arXiv:cond-mat/0004497) and was half of it in CuCl (whose measured phonon we took from memory), and holes, edges of d or f bands and compounds of Pb, Bi or Po weren't tested."}, "notes": ["The remaining notes are on the crystal's structure and ground state.", "The gap in r²SCAN is typically 20 to 30% too narrow, by our tests."], "caution": "Some of these results are doubtful; see the notes after them.", "structure": {"cell": {"a": 4.047, "b": 13.739, "c": 13.954}, "sites": [["Ba", "4c", 0, 0.1118, 0.25], ["Ca", "8f", 0, 0.3702, 0.0508], ["Zn", "4c", 0, 0.8383, 0.25], ["S", "4a", 0, 0, 0], ["S", "4c", 0, 0.4323, 0.25], ["S", "8f", 0, 0.2634, 0.6191]], "relaxed_in": "r²SCAN", "starting_structure": "a calculated one from the Alexandria database"}, "values": {"electron_frohlich_coupling": null, "electron_polaron_binding_meV": null, "electron_polaron_mass_m_e": null, "hole_frohlich_coupling": null, "hole_polaron_binding_meV": null, "hole_polaron_mass_m_e": null, "mean_longitudinal_polar_phonon_meV": null}, "ground_state": {"method": "r²SCAN", "program": "dft", "energy_above_hull_meV_per_atom": 27, "magnetic_order": "none"}, "notes_on_the_results": {"notes": ["A vibration at Γ is imaginary, at 35i cm⁻¹, so the crystal would distort. That vibration's kinetic energy is 51% S, 35% Ba and 10% Ca. The model can't be solved with that vibration. ε∞, which doesn't depend on the vibrations, is 4.80."]}, "run_times": {"this_property": ["r²SCAN DFPT Γ-point phonons, permittivity and Born charges with their ground state (16 atoms, 48 k-points, further k-points of its own for the field's response): 46 s on 16 vCPUs (AMD EPYC).", "r²SCAN single point with band energies, 2 runs (16 atoms, 24 k-points, bands at 56 k-points): 6 to 7 s each on 16 vCPUs (AMD EPYC).", "Together these used 16 vCPU-minutes."]}}